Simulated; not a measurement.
{"formula": "AlP", "space_group": "F-43m", "property": "the band gap in LAK, TASK, mTASK or HLE17, semilocal stand-ins for a hybrid", "method": {"name": "a meta-GGA made for gaps, starting from the crystal as relaxed in r²SCAN", "program": "VASP 6.6.1", "settings": {"functional": "TASK"}, "run_in": "TASK", "in_general": "Each meta-GGA is self-consistent on the ground state's structure and magnetic order, without spin–orbit coupling. In our tests against measured gaps, mean errors for s–p semiconductors and wide-gap insulators were: TASK +0.1 and −0.5 eV, mTASK +0.4 and +0.5, LAK −0.2 and −2.4, HLE17 −0.3 and −1.7, and r²SCAN −0.6 and −2.5. All were low for oxides with empty d shells, and TASK averaged −0.7 in oxides and fluorides. VASP gives the levels, and our own scripts find the band edges. Any check in GPAW calls Libxc through a wrapper of our own for LAK and HLE17, and makes some of its PAW files afresh."}, "values": {"band_gap_in_TASK_in_eV": 2.49, "excess_of_the_least_direct_gap_over_the_band_gap_in_TASK_in_eV": 2.29}, "structure": {"cell": {"a": 5.479}, "sites": [["Al", "4a", 0, 0, 0], ["P", "4c", 0.25, 0.25, 0.25]], "relaxed_in": "r²SCAN", "starting_structure": "a measured one from the Crystallography Open Database"}, "notes_on_the_results": {"notes": ["Band gap in TASK, by VASP, on the structure that r²SCAN gave: 2.49 eV, indirect, from Γ to X. The least direct gap is 4.79 eV, at X.", "Band gap in r²SCAN itself, by our DFT code in the ground state: 1.93 eV, indirect, from Γ to X."]}, "run_times": {"this_calculation": ["VASP, TASK ground state and band-edge search (2 atoms, 6×6×6 k-mesh): 40 s on 16 vCPUs (Intel Xeon)."]}}